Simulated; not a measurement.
{"formula": "Rb3Pa2UAs6", "space_group": "C2/m", "property": "electric field gradients and quadrupole couplings", "method": {"name": "r²SCAN+rVV10", "program": "dft", "known_error": "In our tests on 74 crystals, none a known magnet or with a U, 83 quadrupole couplings lay typically 10% from the measured ones, but small ones can be far off, and in four salts with nearly degenerate d orbitals Fe's Mössbauer splittings were mostly 1.6 to 3 times too large."}, "notes": ["The gradients are for atoms at rest. Vzz is the tensor's principal value of largest size. A coupling is the size of eQVzz/h, for the isotope's tabulated quadrupole moment Q (Stone, IAEA, INDC(NDS)-0833, 2021). A site's number counts its element's sites in the structure's order.", "Spin–orbit coupling is left out, which can move the gradients at and beside Pa and U. In our tests it moved some heavy elements' by next to nothing, and Bi's in Bi₂Se₃ by over half.", "The gradients are those of the magnetic state, whose order, uneven filling of the orbitals or slight distortion can give a site a gradient or an asymmetry that the structure's symmetry forbids. Where it makes a site's atoms differ, the largest is given. An NQR line leaves out the hyperfine field of that order, which would split it.", "The remaining notes are on the crystal's structure and ground state.", "Few compounds of Pa have been made, so a missing competing phase is likelier than usual.", "A partly filled 5f shell has several states in r²SCAN, and a calculation can end in one that is up to 0.1 eV per atom above the lowest, with another gap and another ranking of the magnetic orders.", "The ground state's moments on uranium are the spins alone, without the orbital moments that spin–orbit coupling brings. The real moments on uranium, and their order, may be quite different, or they may vanish.", "r²SCAN+rVV10 can choose the wrong magnetic order, or give one to a crystal that really has none."], "caution": "The crystal's structure or ground state is in some doubt; see the notes after the results.", "values": {"sites": {"Rb1": {"Vzz_1e21_V_per_m2": -5.93, "asymmetry": 0.02, "isotope": "87Rb", "quadrupole_coupling_size_MHz": 19.2, "highest_NQR_line_MHz": 9.58}, "Rb2": {"Vzz_1e21_V_per_m2": -5.93, "asymmetry": 0.01, "isotope": "87Rb", "quadrupole_coupling_size_MHz": 19.1, "highest_NQR_line_MHz": 9.58}, "Pa": {"Vzz_1e21_V_per_m2": null}, "U": {"Vzz_1e21_V_per_m2": null}, "As1": {"Vzz_1e21_V_per_m2": 4.27, "asymmetry": 0.28, "Vzz_axis": "at 49° to its shortest bond (to U)", "isotope": "75As", "quadrupole_coupling_size_MHz": 32.1, "highest_NQR_line_MHz": 16.3}, "As2": {"Vzz_1e21_V_per_m2": 4.26, "asymmetry": 0.29, "Vzz_axis": "at 49° to its shortest bond (to U)", "isotope": "75As", "quadrupole_coupling_size_MHz": 32.0, "highest_NQR_line_MHz": 16.2}}}, "structure": {"cell": {"a": 7.387, "b": 12.795, "c": 8.244, "beta": 107.38}, "sites": [["Rb", "2a", 0, 0, 0], ["Rb", "4g", 0, 0.3332, 0], ["Pa", "4h", 0, 0.1667, 0.5], ["U", "2d", 0, 0.5, 0.5], ["As", "4i", 0.2285, 0, 0.6809], ["As", "8j", 0.2262, 0.3341, 0.6809]], "relaxed_in": "r²SCAN+rVV10", "starting_structure": "a calculated one from the Alexandria database"}, "ground_state": {"method": "r²SCAN+rVV10", "program": "dft", "energy_above_hull_meV_per_atom": 17, "magnetic_order": "ferromagnetic", "kind_of_order_is_decided_in_this_method": false}, "notes_on_the_results": {"notes": ["In 10²¹ V/m², Vzz comes out as +26.0 (asymmetry 0.00) at Pa and +24.6 (asymmetry 0.00) at U. That isn't given as a value, since the f shell may be partly filled, and this calculation can't be relied on for which of its orbitals are filled.", "By Löwdin's projections, As1's p orbital along the axis of Vzz holds 1.28 electrons, and the two across it 1.27 each on average; As2's p orbital along the axis of Vzz holds 1.28 electrons, and the two across it 1.27 each on average. These counts move charge from anions to cations, so they compare only between sites with like neighbours, and to about 0.03 electron. In our tests an imbalance of under 0.2 electron followed the gradient poorly.", "The remaining notes are on the crystal's structure and ground state.", "The magnetic order is undecided, since the lowest states are too close to rank with confidence. The spins lie 7.4 Å or more apart and hardly couple, so they would be paramagnetic at all but the lowest temperatures.", "At its size, the gap in r²SCAN+rVV10 is typically 20 to 40% too narrow, by our tests, and can be under half the real one."]}, "run_times": {"this_property": ["r²SCAN+rVV10 single point with electric field gradients (12 atoms, 108 k-points, spin-polarised): 86 s on 16 vCPUs (Intel Xeon).", "r²SCAN+rVV10 single point (12 atoms, 108 k-points, spin-polarised): 71 s on 16 vCPUs (Intel Xeon).", "Together these used 42 vCPU-minutes."]}}